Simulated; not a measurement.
{"formula": "PdPt2Cu2", "space_group": "Cmmm", "property": "optical response and colour of a metal", "method": {"name": "r²SCAN", "program": "dft", "known_error": "In our tests on 21 metals, its reflectance near 633 nm missed the measured one by 4 percentage points in the median, but by 19 to 28 in copper, TiN and AuAl₂, and in an earlier test by 38 in VN."}, "notes": ["The spectrum is that of independent particles, without local fields or spin–orbit coupling. The free electrons' damping isn't calculated, but taken as 0.1 eV. The transitions between bands are smeared by 0.1 eV, and their lifetimes, which would smooth peaks and dips, are left out.", "A reflectance is a flat surface's at normal incidence, and the colour is that of its mirror reflection in daylight. They and ε are means over polarisations. The film is free-standing and has that mean ε, and the sunlight is AM1.5G. The sphere is far smaller than the wavelength, and a value for a range is a mean over photon energy.", "r²SCAN puts the filled d bands of Cu too high, so any transitions from them begin too low, in a true metal by some tenths of an eV.", "The lowest plasmon is taken as the first energy at which ε₁ rises through zero with an ε₂ under 2, or under 5 if that zero is sharp."], "structure": {"cell": {"a": 2.716, "b": 18.957, "c": 2.725}, "sites": [["Pd", "2a", 0, 0, 0], ["Pt", "4i", 0, 0.1892, 0], ["Cu", "4j", 0, 0.4057, 0.5]], "relaxed_in": "r²SCAN", "starting_structure": "a calculated one from the Alexandria database"}, "values": {"unscreened_plasma_energy_of_free_electrons_eV": 6.46, "least_unscreened_plasma_energy_over_polarisations_eV": 4.86, "polarisation_of_plasmon_and_onset": "along c", "lowest_plasmon_eV": null, "interband_onset_eV": null, "reflectance_percent": {"450 nm": 60, "550 nm": 67, "633 nm": 71, "650 nm": 72}, "permittivity_at_633_nm": {"ε1": -15, "ε2": 18}, "interband_ε2": {"0.5 eV": 94, "0.75 eV": 63, "1 eV": 45, "1.25 eV": 33, "1.5 eV": 25, "2 eV": 17, "3 eV": 11, "5 eV": 5.1}, "plasmonic_quality_−ε1/ε2_at_633_nm": 0.81, "colour_CIELAB": {"L*": 86, "a*": 1, "b*": 6, "C*": 6}, "sunlight_absorbed_by_an_opaque_piece_percent": 27, "daylight_through_a_10_nm_film_percent": 24, "width_of_hyperbolic_range_eV": 0.0, "absorption_of_a_small_sphere_in_water_um2_per_um3": {"400 to 700 nm": 17, "700 to 1350 nm": 3.0}, "mean_interband_ε2_from_800_to_2500_nm": 48}, "ground_state": {"method": "r²SCAN", "program": "dft", "energy_above_hull_meV_per_atom": 92, "magnetic_order": "none"}, "notes_on_the_results": {"notes": ["The free electrons' plasma energy is 6.46 eV (6.7 along a, 4.9 along b and 7.5 along c). The plasmon is given for light polarised along c, where the crystal conducts best. That polarisation's ε₁ first rises through zero at 7.92 eV, but with an ε₂ of 2.9 that is too damped to count as a plasmon. With such a loss a zero counts only if its width is under a fifth of its energy, and this one's width is more than that energy. That polarisation has no plasmon up to 24 eV.", "For light polarised along c, the ε₂ of the transitions between bands is already over 1 at 0.3 eV, the lowest energy that is looked at, so no onset is given.", "At 633 nm, depending on the polarisation, it reflects 69% along a, 71% along b and 73% along c, a contrast of 4 points.", "The absorption of a small sphere of it in water has no strong, clear peak between 0.5 and 5 eV, but rises to 93 μm² per μm³ by 5 eV. The sphere's plasmon needs ε₁ near −3.5 and a small ε₂.", "From 7.75 eV to 7.92 eV, ε₁ is negative for one polarisation and positive for another. But to count as hyperbolic it has to be larger in size than ε₂ in both, and no such range is 0.05 eV wide. Within that stretch it comes nearest at 7.83 eV, where ε is −0.12 + 3.0i along a, 0.11 + 3.1i along b and −0.03 + 2.9i along c."]}, "run_times": {"this_property": ["r²SCAN single point with independent-particle optics (5 atoms, 960 k-points, 480-point k-mesh for the optics, 87 bands, k·p interpolation between the k-points): 2.8 min on 4 vCPUs (Intel Xeon)."]}}